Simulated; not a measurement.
{"subject": "Segregation of Ni to the coincidence interface of Mo(110) with Al-terminated α-Al2O3(0001)", "series": ["Guests at the coincidence interface of Mo(110) with Al-terminated α-Al2O3(0001), in which the guest changes", "Ni at the interfaces of Mo (bcc), in which the other material or the faces that meet changes"], "method": "Plane-wave PAW r²SCAN, at a cutoff of 540 eV, with no spin–orbit coupling, zero-point energy or entropy. The periodic cell has 150 sites and one guest for every 0.77 nm² of the interface, 8.2 Å from its images. Its size is fixed, and its second interface, whose atoms are held, is 13.8 Å away across the Mo. The learned potential PET-MAD proposed forms at the interface from 34 starts. r²SCAN relaxed 6 of those forms, mostly the likeliest to be lowest. The perfect crystal, in a cell of 128 sites, was searched likewise. The starts had the guest both on sites and in holes, and an atom that it replaces goes to the perfect crystal. A guest beside a vacancy wasn't tried, and a large one may lie lower there. Nor was it tried on the sites of the Al2O3 or inside that, where it may lie lower. Relaxations ran to 0.015 eV/Å, looser than the program's default, on 5 k-points with a Gaussian smearing of 0.25 eV. Each energy is a single point on 31 k-points, at a smearing of 0.15 eV, with a search for lower electronic states, extrapolated to no smearing. In those the program solves a few k-points and interpolates to the rest, which isn't its default, and the search's trials take a coarser mesh. The other cells' meshes are about as dense. The other methods are such single points on r²SCAN's lowest structures, scaled to their own volume of Mo: PBEsol (510 eV, lengths × 0.9932) and RPBE (510 eV, lengths × 1.008). Neighbours are an element's atoms up to 1.25 times as far as its nearest. A segregation energy is a form's energy less that of the guest's lowest form in the perfect crystal, so a negative one means that the interface binds it. Whether the guest would dissolve or precipitate isn't tested.", "known_errors": "In our tests on 6 cases at interfaces, twice the area moved the lowest segregation energy by 0.04 eV on average (8% of the mean size, and at most 0.11 eV), and the change in the work of separation by 0.07 eV on average (8% of the mean size, and at most 0.18 eV). Harder searches on other potentials found a form over 0.05 eV lower, in the bulk or at the interface, in none of 20 random cases, and on the faces in 4 of 20. None of those tests had a compound wire or SiO2. ", "lab_check": "Too few measurements could be compared to pass or fail our segregation energies at interfaces. Against the only one, a loosely measured enthalpy at Al's interface with Al₂O₃, r²SCAN bound the guest too weakly, by 57% of the measured size.", "clean_interface": {"method": "r²SCAN", "surface_cells_of_wire_and_partner": [11, 4], "angle_between_their_shortest_lattice_vectors_deg": 7.1, "wire_strain_percent": 0, "partner_principal_strains_percent": [2.4, -3.9], "wire_thickness_A": 13.8, "partner_thickness_A": 10.2, "wire_atoms_in_a_full_layer": 11, "wire_atoms_added_at_the_interface": 4, "wires_outer_layers": [{"atoms": 4, "spacing_from_the_partners_first_layer_A": 0.72}, {"atoms": 11, "spacing_from_the_partners_first_layer_A": 2.68}], "pairs_across_the_interface": {"Mo-Al": {"shortest_A": 2.71, "within_3.3_A": {"pairs_per_nm2": 31.1, "mean_A": 3.03}}, "Mo-O": {"shortest_A": 1.98, "within_2.64_A": {"pairs_per_nm2": 14.2, "mean_A": 2.2}}}, "work_of_separation_J_m2": 2.13, "parted_face": "The faces keep the interface's own arrangement or number of atoms, so they aren't both perfect.", "work_of_adhesion_against_a_perfect_face_J_m2": 1.45, "work_of_parting_one_layer_within_the_wire_J_m2": 5.92, "found_by": "learned potentials' searches over translations and the number of the wire's atoms, with the lowest forms relaxed in r²SCAN. The orientation and termination were chosen, and the interface was kept sharp.", "works_between_the_materials": "They're of this form in a slab with the oxide's far face bare, since a second interface raises them."}, "in_the_perfect_crystal": [{"form": "in place of Mo", "r²SCAN": {"site_without_the_guest": {"neighbours": "14 Mo at a mean 2.91 Å", "Voronoi_volume_A3": 15.6}, "guest_to_neighbours_A": {"Mo": [2.73, 2.73, 2.73, 2.73, 2.73, 2.74, 2.74, 2.74, 3.09, 3.09, 3.1, 3.1, 3.1, 3.1]}, "guest_Voronoi_volume_A3": 15.5, "largest_move_of_the_host_A": 0.06, "guest_Bader_charge_e": -0.45}}], "at_the_interface": [{"form": "interstitial, on the plane", "such_places_per_nm2": 1.3, "r²SCAN": {"nearest_site_of_the_clean_cell_A": 1.98, "guest_to_neighbours_A": {"O": [1.99], "Mo": [2.37, 2.47, 2.74, 2.81, 2.82, 2.91], "Al": [2.37, 2.85]}, "guest_Voronoi_volume_A3": 13.6, "largest_move_of_the_host_A": 0.18, "guest_Bader_charge_e": -0.67}}, {"form": "interstitial, on the plane", "such_places_per_nm2": 1.3, "r²SCAN": {"nearest_site_of_the_clean_cell_A": 2.08, "guest_to_neighbours_A": {"O": [2.11], "Mo": [2.32, 2.44, 2.55, 2.67, 2.69, 2.77], "Al": [2.45, 3.03]}, "guest_Voronoi_volume_A3": 12.9, "largest_move_of_the_host_A": 0.24, "guest_Bader_charge_e": -0.59, "segregation_energy_eV": -1.03}}, {"form": "interstitial, on the plane", "such_places_per_nm2": 1.3, "r²SCAN": {"nearest_site_of_the_clean_cell_A": 2.01, "guest_to_neighbours_A": {"O": [1.98], "Mo": [2.37, 2.38, 2.77, 2.88], "Al": [2.43, 2.57, 2.86]}, "guest_Voronoi_volume_A3": 13.4, "largest_move_of_the_host_A": 0.15, "guest_Bader_charge_e": -0.7, "segregation_energy_eV": -1.03}}, {"form": "interstitial, on the plane", "such_places_per_nm2": 1.3, "r²SCAN": {"nearest_site_of_the_clean_cell_A": 1.97, "guest_to_neighbours_A": {"O": [1.98], "Mo": [2.32, 2.56, 2.61, 2.82], "Al": [2.41, 2.7, 2.83]}, "guest_Voronoi_volume_A3": 13.2, "largest_move_of_the_host_A": 0.25, "guest_Bader_charge_e": -0.63, "segregation_energy_eV": -0.92}}, {"form": "in place of Mo, 0.3 Å from the plane, towards the Al2O3 (the tightest site)", "such_places_per_nm2": 1.3, "r²SCAN": {"site_without_the_guest": {"neighbours": "3 O at a mean 2.22 Å, 6 Mo at a mean 2.71 Å and 4 Al at a mean 2.88 Å", "Voronoi_volume_A3": 12.4}, "guest_off_that_site_A": 0.36, "guest_to_neighbours_A": {"O": [2.15, 2.36], "Mo": [2.42, 2.43, 2.62, 2.67, 2.83, 2.92], "Al": [2.58, 2.78, 2.86]}, "guest_Voronoi_volume_A3": 12.7, "largest_move_of_the_host_A": 0.22, "guest_Bader_charge_e": -0.4, "segregation_energy_eV": -0.91}}, {"form": "in place of Mo, 1.6 Å from the plane", "such_places_per_nm2": 1.3, "r²SCAN": {"site_without_the_guest": {"neighbours": "11 Mo at a mean 2.89 Å and 1 Al at a mean 2.91 Å", "Voronoi_volume_A3": 17.1}, "guest_to_neighbours_A": {"Mo": [2.66, 2.71, 2.72, 2.8, 2.81, 2.83, 2.83, 2.98, 3.15, 3.2, 3.22], "Al": [2.75], "O": [3.59, 3.81, 4.05, 4.33]}, "guest_Voronoi_volume_A3": 17.0, "largest_move_of_the_host_A": 0.07, "guest_Bader_charge_e": -0.81, "segregation_energy_eV": -0.56}}], "cohesion": {"method": "The cell is parted between its two materials by 13 Å of vacuum, with a dipole correction, and relaxed. The change in the work of separation is the guest's energy on the faces less that in its lowest form at the interface (Rice and Wang's measure), so a positive one strengthens it and a negative one embrittles it. This is ideal brittle parting, with no plasticity, and it matters only as far as the guest gathers there. r²SCAN relaxed 3 of the potential's forms on the faces. Places that would also send a loosely bound Mo atom of the face to the perfect crystal aren't counted. The two materials stay joined at the cell's second interface.", "lab_check": "This sort missed its lab check, of the sign of a guest's effect on adhesion. With the guest in the lowest form that counted on either face, r²SCAN (in some cases r²SCAN+rVV10) had the right sign in 12 of 13 cases where it lowers a measured adhesion, and in 6 of 11 where it raises one (3 of 11 before we found values on oxides' faces unsound, and stopped counting them). With the guest kept on the wire's face those were 9 of 13 and 9 of 11. Most of the measurements are loose, and a bare face can be far more reactive than a real one.", "with_the_guest_on_the_face_of_the_wire": {"form": "added, 0.2 Å beneath the outermost plane of the face of Mo, which is only of adatoms", "r²SCAN": {"guest_to_neighbours_A": {"Mo": [2.43, 2.44, 2.65, 2.71, 2.76, 2.91, 2.93]}, "largest_move_of_the_host_A": 0.15, "guest_Bader_charge_e": -0.51, "change_in_work_function_eV": 0.18, "segregation_energy_eV": -1.47}, "at_this_coverage": {"r²SCAN": {"J_m2": 0.04, "percent_of_the_clean_work": 1.9}}}, "with_the_guest_on_the_face_of_the_other_material": "No value is given. In this cell a guest there can trade electrons with the wire, through the second interface, which it couldn't once they were parted. "}, "structure": {"about": "The lowest form at the interface, relaxed in r²SCAN, in Å, from the guest outwards. The interface is normal to z.", "cell": [[6.367, 5.145, 0.0], [-5.457, 7.718, 0.0], [0.177, 0.092, 24.071]], "atoms": "Ni 0.00 0.00 0.00; O 0.02 -0.40 1.95; Mo 0.93 1.25 -1.78; Al -0.55 -1.97 1.20; Mo -0.97 -1.45 -1.75; Mo -1.83 1.15 -1.68; Mo 1.78 -1.40 -1.66; Mo 2.80 0.05 0.32; Al 1.04 2.47 0.98; Mo -2.84 -0.60 0.27; O 2.05 1.25 1.87; O -0.42 2.38 1.93; Al -0.95 0.91 2.82; O -2.56 0.67 1.95; O 2.35 -1.52 1.83; Al 1.48 -0.23 3.15; O -2.21 -1.96 1.88; O 0.23 -3.35 1.90; Mo -0.04 -0.13 -3.93; Al -3.32 2.06 1.01; Mo -0.06 3.75 -1.68; Mo 3.59 1.21 -1.72; O 0.47 1.06 4.07; Mo -0.04 -3.96 -1.75; Al 3.41 -2.60 0.72; O -1.52 -0.48 4.07; Mo -3.74 -1.42 -1.81; Al 1.74 -2.97 2.84; Al -3.06 -0.81 3.21; O 0.94 -1.79 4.05; Mo 2.67 -0.13 -3.94; Mo -0.96 2.45 -3.97; Mo -2.75 -0.11 -3.96; O 1.83 4.10 1.76; Al 3.56 1.63 2.83; O -2.70 3.62 1.73; O 4.47 0.41 1.87; O -1.81 2.09 4.01; Mo 0.86 -2.69 -3.98; Al -1.21 3.60 3.10; Mo -2.77 3.72 -1.78; Mo -4.49 1.19 -1.76; Mo 1.75 2.46 -3.98; Mo 4.48 -1.40 -1.74; O 3.03 0.17 4.05; Mo -1.86 -2.70 -3.97; Mo 0.89 5.17 0.21; Al -0.66 -1.88 4.95; Mo -0.91 -5.28 0.22; O -0.58 5.03 1.80; O -1.38 -3.39 4.07; Al -0.90 0.86 5.43; O 2.72 2.77 4.00; O -4.99 1.76 1.80; Al -0.39 -4.66 3.15; Al 1.15 2.61 4.91; O 0.31 4.03 4.03; O -4.11 0.44 4.05; O 3.20 -2.80 4.02; Mo -3.68 2.47 -3.94; Mo 3.58 -2.70 -3.93; O 1.21 -4.38 4.01; Al 0.81 5.43 2.91; O -0.06 -0.55 6.23; Al -3.38 1.99 4.92; Mo 0.86 1.15 -6.18; Al 3.87 -1.24 4.91; Mo -0.97 -1.41 -6.18; Mo 0.85 5.03 -3.96; Al 1.82 -2.98 5.44; Mo -1.86 1.17 -6.16; Mo 1.76 -1.41 -6.16; O -0.24 2.42 6.19; Mo -0.96 -5.27 -3.95; O 2.03 1.39 6.24; Al 3.64 1.50 5.45; O -2.52 0.77 6.21; O 5.45 -1.09 4.01; O 2.50 -1.45 6.24; O -2.06 -2.10 6.23; O 0.20 -3.11 6.24; Mo -0.07 3.73 -6.18; Mo 3.59 1.16 -6.17; Mo -3.70 -1.41 -6.18; Mo -0.04 -3.98 -6.18; Al 1.46 -0.21 7.28; O 1.78 3.96 6.20; O -2.78 3.35 6.22; O 4.49 0.12 6.26; Al 0.92 5.37 5.48; Mo -2.78 3.73 -6.18; Mo 4.49 -1.41 -6.17; Mo -4.60 1.17 -6.17; Al -0.64 -1.94 7.54; Al -3.09 -0.84 7.26; Al 1.17 2.54 7.50; O -4.78 1.79 6.20; O -0.70 5.28 6.23; Al -1.24 3.68 7.25; O 0.61 1.03 8.31; Mo -0.06 -0.13 -8.40; Al -3.35 1.92 7.49; O -1.62 -0.67 8.38; Al 3.93 -1.27 7.54; O 0.89 -1.65 8.40; Al -0.33 -4.68 7.27; Mo -0.97 2.43 -8.40; Mo 2.67 -0.13 -8.40; Mo -2.79 -0.13 -8.39; Mo 0.85 -2.71 -8.39; O -1.83 2.27 8.37; Mo 1.77 2.44 -8.40; O 2.94 -0.06 8.46; Mo -1.88 -2.71 -8.39; Al -0.99 0.86 8.94; O 0.24 3.84 8.30; O -1.19 -3.43 8.40; O -3.90 0.42 8.32; O 2.66 2.87 8.42; Mo -3.70 2.43 -8.40; Mo 3.57 -2.70 -8.39; O 3.44 -2.77 8.45; O 1.17 -4.55 8.37; Al 1.80 -3.04 8.95; Al 3.56 1.49 8.97; Mo 0.85 5.01 -8.40; Mo -0.98 -5.28 -8.41; O 5.46 -0.93 8.42; Al 0.86 5.35 8.94; Mo -0.99 -1.41 -10.60; Mo 0.86 1.15 -10.66; Mo 1.78 -1.42 -10.61; Mo -1.90 1.14 -10.66; Mo -0.10 3.69 -10.58; Mo 3.58 1.14 -10.67; Mo -3.68 -1.44 -10.63; Mo -0.07 -4.01 -10.62; Mo 0.11 -0.04 11.36; Mo -2.66 -0.07 11.23; Mo 2.82 -0.07 11.23; Mo -0.80 2.54 11.31; Mo -2.79 3.73 -10.65; Mo -4.60 1.17 -10.61; Mo 4.46 -1.42 -10.65; Mo 1.95 2.55 11.25; Mo -1.65 -2.64 11.33; Mo 1.01 -2.59 11.44; Mo -3.58 2.52 11.25; Mo 3.73 -2.66 11.19; Mo -0.79 -5.29 11.19; Mo 1.00 5.07 11.52"}, "run_times": ["relaxations with the learned potential PET-MAD, which propose the guest's sites, 3 runs (128 to 150 atoms): 140 to 287 s each on 16 vCPUs (AMD EPYC).", "r²SCAN relaxation, 5 runs (128 to 150 atoms): 162 to 1,707 s each on 8 vCPUs (AMD EPYC, Intel Xeon).", "r²SCAN relaxation, 8 runs (128 to 151 atoms): 521 to 1,650 s each on 16 vCPUs (AMD EPYC, Intel Xeon).", "r²SCAN single point, with a search for lower electronic states, in the DFT code, 2 runs (128 to 150 atoms): 38 to 55 s each on one H200.", "r²SCAN single point, with a search for lower electronic states, in the DFT code, 3 runs (128 to 151 atoms): 41 to 45 s each on one H100.", "PBEsol stresses of the perfect crystal, for its lattice, in the DFT code (1 atoms): 5 s on 16 vCPUs (AMD EPYC).", "PBEsol single point, with a search for lower electronic states, in the DFT code, 3 runs (128 to 151 atoms): 37 to 43 s each on one H100.", "PBEsol single point, with a search for lower electronic states, in the DFT code, 3 runs (128 to 150 atoms): 30 to 36 s each on one H200.", "RPBE stresses of the perfect crystal, for its lattice, in the DFT code (1 atoms): 4 s on 16 vCPUs (AMD EPYC).", "RPBE single point, with a search for lower electronic states, in the DFT code, 3 runs (128 to 151 atoms): 21 to 65 s each on one H100.", "RPBE single point, with a search for lower electronic states, in the DFT code, 3 runs (128 to 150 atoms): 22 to 30 s each on one H200.", "r²SCAN single point, with a search for lower electronic states, in the DFT code (150 atoms): 1,016 s on 16 vCPUs (AMD EPYC).", "r²SCAN single point, with a search for lower electronic states, in the DFT code, 6 runs (150 to 151 atoms): 292 to 1,114 s each on 32 vCPUs (AMD EPYC, Intel Xeon).", "PBEsol single point, with a search for lower electronic states, in the DFT code (151 atoms): 476 s on 16 vCPUs (Intel Xeon).", "RPBE single point, with a search for lower electronic states, in the DFT code (151 atoms): 404 s on 16 vCPUs (AMD EPYC).", "r²SCAN relaxation (150 atoms): 20 s on one H200.", "r²SCAN relaxation, 4 runs (150 to 151 atoms): 18 to 43 s each on one H100."]}